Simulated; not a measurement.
{"formula": "La2Zn5Al", "space_group": "Cmcm", "property": "relaxed structure and formation energy", "method": {"name": "r²SCAN", "program": "dft", "known_error": "On alloys and other crystals with few anions or none in our tests, it missed measured formation enthalpies by 0.05 eV per atom and volumes by 1.5% on average. Its competing phases and elements may have used any of our builds. Put on one zero, their energies agreed within 0.13 meV per atom in nine of ten, but about one magnetic run in fifty ended in another state."}, "notes": ["A learned potential took the relaxation's first steps, and DFT finished it. No distortion of lower symmetry was looked for, except any that an order of spins or orbitals brings, so the crystal may be unstable against one.", "The hull is built from a list of measured and predicted phases of these elements, in the same method. Most of those were relaxed by a learned potential and then loosely by DFT, which in a few left the potential's cell as it was.", "The states at the Fermi level are averaged over about 0.1 eV.", "A label such as La1 counts that element's sites, in the structure's order.", "The formation energy is relative to double hcp La, hcp Zn and fcc Al.", "Our list of phases has no other structure of this formula, so none was compared."], "values": {"formation_energy_eV_per_atom": -0.402, "energy_above_hull_meV_per_atom": 23, "cohesive_energy_eV_per_atom": 2.75, "band_gap_eV": 0.0, "states_at_fermi_level_per_eV_per_atom": 0.54, "unenhanced_sommerfeld_coefficient_mJ_per_K2_per_mol_of_atoms": 1.27, "density_g_per_cm3": 6.25, "volume_Å3_per_atom": 20.98, "magnetic_order": "none", "dimensions_of_bonding": 3, "is_polar": false, "nearest_neighbours_Å": {"Zn–Zn": 2.55, "Zn–Al": 2.56, "La–Zn": 3.14}, "neighbours": {"La1": "10 Zn (2 at 3.18, 4 at 3.37 and 4 at 3.55 Å) and 4 Al at 3.34 Å", "La2": "13 Zn at 3.14 to 3.33 Å and 2 Al at 3.35 Å", "Zn1": "1 Al at 2.56 Å, 6 Zn (2 at 2.57 and 4 at 2.98 Å) and 5 La (1 at 3.23 and 4 at 3.55 Å)", "Zn2": "6 Zn at 2.55 to 2.98 Å and 4 La (2 at 3.14, 1 at 3.18 and 1 at 3.24 Å)", "Zn3": "1 Al at 2.57 Å, 4 Zn (1 at 2.57, 2 at 2.59 and 1 at 2.86 Å) and 5 La (2 at 3.23, 1 at 3.33 and 2 at 3.37 Å)", "Al": "3 Zn (1 at 2.56 and 2 at 2.57 Å) and 6 La (4 at 3.34 and 2 at 3.35 Å)"}, "lowest_mixture_of_other_formulas": [{"formula": "LaZn2", "space_group": "Imma", "share_of_atoms": 0.375, "formation_energy_eV_per_atom": -0.4, "structure_is_from": "the Materials Project"}, {"formula": "LaZn4", "space_group": "Cmcm", "share_of_atoms": 0.312, "formation_energy_eV_per_atom": -0.372, "structure_is_from": "the Materials Project"}, {"formula": "LaZn2Al2", "space_group": "I4/mmm", "share_of_atoms": 0.312, "formation_energy_eV_per_atom": -0.507, "structure_is_from": "the Materials Project"}], "energy_above_that_mixture_meV_per_atom": 23}, "structure": {"cell": {"a": 4.531, "b": 16.507, "c": 8.976}, "sites": [["La", "4a", 0, 0, 0], ["La", "4c", 0, 0.2096, 0.25], ["Zn", "4c", 0, 0.4054, 0.25], ["Zn", "8f", 0, 0.1834, 0.608], ["Zn", "8f", 0, 0.3494, 0.5171], ["Al", "4c", 0, 0.5605, 0.25]], "relaxed_in": "r²SCAN", "before_relaxation": {"source": "a calculated one from the Alexandria database", "space_group": "Cmcm", "cell": {"a": 4.572, "b": 16.574, "c": 9.007}, "sites": [["La", "4a", 0, 0, 0], ["La", "4c", 0, 0.2093, 0.25], ["Zn", "4c", 0, 0.4062, 0.25], ["Zn", "8f", 0, 0.1841, 0.6065], ["Zn", "8f", 0, 0.35, 0.5189], ["Al", "4c", 0, 0.5601, 0.25]]}}, "notes_on_the_results": {"notes": ["The relaxed crystal is itself among the listed phases, one from Alexandria.", "No lower state came from starting with parallel or opposed spins."]}, "run_times": {"relaxation_and_ground_state": ["The learned potential PET-MAD, first guess at the structure, which DFT may not use (16 atoms): 9 s on 4 vCPUs (Intel Xeon).", "r²SCAN single point, 3 runs (16 atoms): from 15 s (120 k-points, light settings) to 36 s (45 k-points, spin-polarised) on 4 vCPUs (AMD EPYC), summing to 67 s.", "r²SCAN single point, 9 runs: from 11 s (16 atoms, 120 k-points, spin-polarised, light settings) to 26 s (32 atoms, 72 k-points, spin-polarised, light settings) on 16 vCPUs (AMD EPYC), summing to 2.7 min.", "r²SCAN relaxation (16 atoms, 108 k-points, 5 steps): 12 s on 16 vCPUs (AMD EPYC).", "r²SCAN single point with band energies (16 atoms, 144 k-points, bands at 142 k-points): 28 s on 16 vCPUs (AMD EPYC).", "Together these used 59 vCPU-minutes."]}}